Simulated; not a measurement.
{"formula": "AgMgP2O7", "space_group": "C2", "property": "dielectric response", "method": {"name": "r²SCAN finite displacements for the vibrations and the Born charges, by forces and Berry phases, and HSE06 perturbation theory for the electronic permittivity, at 0 K, in its magnetic order", "program": "dft", "known_error": "In our tests of this method on magnetic insulators in which HSE06 gave a value, most of them with a U, the electronic permittivity was typically 5% from the measured one (12 crystals, whose mean errors reached 10%), and the static one typically 7% (15, many measured at room temperature, whose mean errors reached 21%), but no tested crystal had a moment on a 4d or 5d metal."}, "notes": ["Perturbation theory here doesn't take r²SCAN with spin, so the electronic permittivity is HSE06's, on the same structure.", "The indices and the reflectance, at normal incidence, hold well below the gap and above the vibrations, and the polarisability is by Clausius and Mossotti's relation. A single permittivity is a mean over directions, and the single index and the reflectance follow from the mean electronic permittivity. The principal indices are listed lowest first, and the birefringence is their spread.", "Tensors have x along a and y in the plane of a and b, and a Born tensor is that of the atom at its site's listed position, with a row for each direction of the field. An element's sites are numbered in the structure's order.", "The listed frequencies are harmonic, at Γ and transverse, with each degenerate set given once. Stability away from Γ wasn't calculated.", "The static permittivity is for a cell that keeps its shape, so it leaves out any part from a piezoelectric strain.", "The remaining notes are on the crystal's structure and ground state.", "r²SCAN can choose the wrong magnetic order, or give one to a crystal that really has none."], "caution": "Some of these results are doubtful; see the notes after them.", "values": {"static_permittivity": 9.58, "electronic_permittivity": 3.67, "ionic_permittivity": 5.91, "refractive_index": 1.92, "principal_refractive_indices": [1.677, 1.995, 2.056], "birefringence": 0.379, "reflectance_below_the_gap": 0.099, "electronic_polarisability_Å3_per_formula_unit": 14.1, "static_permittivity_tensor": [[10.6, 0, -1.7], [0, 7.75, 0], [-1.7, 0, 10.4]], "electronic_permittivity_tensor": [[3.22, 0, 0.64], [0, 3.98, 0], [0.64, 0, 3.82]], "born_charges_e": [{"site": "Ag", "mean": 2.48, "tensor": [[2.1, 0, 0.37], [0, 2.92, 0], [0.73, 0, 2.41]]}, {"site": "Mg", "mean": 2.27, "tensor": [[2.46, 0, -0.19], [0, 2.46, 0], [0, 0, 1.89]]}, {"site": "P", "mean": 4.14, "tensor": [[3.66, 1.02, 0.88], [0.06, 3.94, 1.42], [0.23, 0.18, 4.81]]}, {"site": "O1", "mean": -1.91, "tensor": [[-3.2, 0, 0.55], [0, -1.2, 0], [0.46, 0, -1.31]]}, {"site": "O2", "mean": -1.94, "tensor": [[-1.67, 0.22, -0.97], [0.44, -1.5, 0.81], [-0.92, 0.37, -2.64]]}, {"site": "O3", "mean": -1.68, "tensor": [[-1.3, -0.17, -0.06], [0.07, -2.06, 0.31], [-0.05, 0.69, -1.69]]}, {"site": "O4", "mean": -1.94, "tensor": [[-1.37, -0.54, -0.22], [-0.06, -2.47, -1.22], [0.14, -1.31, -1.97]]}], "infrared_active_frequencies_cm-1": [70, 136, 142, 154, 155, 197, 224, 237, 273, 306, 341, 361, 383, 402, 409, 418, 500, 505, 515, 524, 565, 574, 711, 918, 996, 1003, 1036, 1043, 1174, 1184], "permittivity_that_each_adds": [1.62, 0.01, 0.0, 0.34, 0.24, 0.05, 0.81, 0.13, 0.11, 0.48, 0.06, 0.01, 0.11, 0.31, 0.06, 0.05, 0.0, 0.25, 0.03, 0.07, 0.17, 0.04, 0.04, 0.14, 0.17, 0.41, 0.03, 0.02, 0.04, 0.1], "other_optical_frequencies_cm-1": [], "highest_polar_longitudinal_frequency_cm-1": 1246}, "structure": {"cell": {"a": 6.718, "b": 8.455, "c": 4.556, "beta": 104.14}, "sites": [["Ag", "2a", 0, 0, 0], ["Mg", "2a", 0, 0.6193, 0], ["P", "4c", 0.2033, 0.2958, 0.4123], ["O", "2b", 0, 0.2341, 0.5], ["O", "4c", 0.1323, 0.8003, 0.2883], ["O", "4c", 0.1698, 0.4532, 0.2589], ["O", "4c", 0.2457, 0.1609, 0.2095]], "relaxed_in": "r²SCAN", "starting_structure": "a guess, made by putting other elements into another crystal's structure, and relaxing or resizing it with learned potentials"}, "ground_state": {"method": "r²SCAN", "program": "dft", "energy_above_hull_meV_per_atom": 1, "magnetic_order": "antiferromagnetic"}, "notes_on_the_results": {"notes": ["Of the 5.91 that the ions add to the mean permittivity, 1.62 comes from the vibration at 70 cm⁻¹ (kinetic energy 64% Ag, 22% O and 12% P), 0.81 from that at 224 cm⁻¹ (84% Mg and 12% O) and 0.48 from that at 306 cm⁻¹ (54% O, 18% Mg, 17% P and 11% Ag). The polar vibrations' mean frequency, weighted by what each adds and taken over inverse squares, is 124 cm⁻¹.", "The lowest optical vibration's kinetic energy is 64% Ag, 22% O and 12% P, and the highest one's 63% O and 37% P.", "Where the gap without exact exchange is narrow or closed, as it is here, HSE06's electronic permittivity can be far off.", "For comparison, the crystal was relaxed again and calculated wholly in PBEsol, with a U of 5 eV on Ag. Its volume there is 0.7% larger. Its gap on the k-mesh is then 0.73 eV. That gives a mean electronic permittivity of 6.27 and a static one of 13.1, with the lowest vibration at 59 cm⁻¹. That relaxation, and any run in PBEsol with phonons or Berry phases, count in this record's times, but not in its values.", "The remaining notes are on the crystal's structure and ground state.", "Without a U, the gap in r²SCAN of a compound with moments on an open d shell can be several times too narrow."]}, "run_times": {"this_property": ["r²SCAN finite-difference Γ-point phonons with their ground state (22 atoms, 96 k-points, spin-polarised): 7.3 min on 16 vCPUs (AMD EPYC).", "r²SCAN single point with Berry-phase polarisation, 37 runs (22 atoms, 196 k-points, spin-polarised): 19 to 64 s each on 16 vCPUs, summing to 26 min.", "HSE06 single point (22 atoms, 30 k-points, spin-polarised): 44 s on 16 vCPUs (AMD EPYC).", "HSE06 DFPT permittivity and Born charges with their ground state (22 atoms, 30 k-points, further k-points of its own for the field's response, spin-polarised): 5.2 min on 32 vCPUs (AMD EPYC).", "PBEsol+U single point, 4 runs (22 atoms, spin-polarised): from 10 s (24 k-points, light settings) to 20 s (45 k-points) on 4 vCPUs (AMD EPYC), summing to 58 s.", "PBEsol+U single point, 2 runs (22 atoms, spin-polarised): 15 s (144 k-points) and 22 s (192 k-points) on 16 vCPUs (AMD EPYC).", "PBEsol+U search for the lowest filling of the orbitals, 2 runs (22 atoms, 12 k-points, spin-polarised, light settings): 7 to 8 s each on 4 vCPUs (AMD EPYC).", "PBEsol+U relaxation (22 atoms, 96 k-points, spin-polarised, 6 steps): 21 s on 16 vCPUs (AMD EPYC).", "PBEsol+U single point with band energies, 3 runs (22 atoms, 144 k-points, spin-polarised): from 18 s (bands at 15 k-points) to 50 s (bands at 170 k-points) on 16 vCPUs (AMD EPYC), summing to 95 s.", "PBEsol+U DFPT Γ-point phonons, permittivity and Born charges with their ground state (22 atoms, 144 k-points, further k-points of its own for the field's response, spin-polarised): 4.3 min on 16 vCPUs (AMD EPYC).", "Together these used 14 vCPU-hours."]}}